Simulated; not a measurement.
{"formula": "Cu8Ge", "space_group": "I4/mmm", "property": "pair of antisites", "of": {"defect": "Cu and Ge on each other's sites", "charge": 0}, "method": {"name": "r²SCAN supercell, relaxed in a fixed cell", "program": "dft", "known_error": "It wasn't checked against measurement; in our tests larger cells changed it by up to 0.52 eV, and may change it by more where the two atoms aren't neighbours or leave their sites."}, "notes": ["Two nearby atoms of unlike elements, from among Cu and Ge, were exchanged in a supercell of 72 atoms that repeats every 10.6 Å, and all atoms were relaxed in the fixed cell.", "An element's sites are numbered in the order in which the structure lists them."], "structure": {"cell": {"a": 7.614, "c": 3.675}, "sites": [["Cu", "8h", 0.3318, 0.3318, 0], ["Cu", "8i", 0.3355, 0, 0], ["Ge", "2a", 0, 0, 0]], "relaxed_in": "r²SCAN", "starting_structure": "a calculated one from the Alexandria database"}, "values": {"energy_to_exchange_two_nearby_atoms_eV": -0.01}, "ground_state": {"method": "r²SCAN", "program": "dft", "energy_above_hull_meV_per_atom": 10, "magnetic_order": "none"}, "notes_on_the_results": {"notes": ["The cheapest pair is Cu2–Ge (2.55 Å), whose exchange takes −0.01 eV. Since that is below zero, the crystal is lower with some atoms exchanged than in this order.", "The mean distance to the atoms that were nearest to each site goes from 2.55 to 2.57 Å with Ge on Cu2's site (12 Cu) and from 2.57 to 2.56 Å with Cu on Ge's site (11 Cu and 1 Ge).", "The final run's finer k-points raised the swap's energy by 0.27 eV, which is included. A learned potential (PET-OMat) gave DFT its first guesses, and found no other low minimum by pushing the atoms around this pair, leaving aside any in which it goes back. Also relaxed: Cu1–Ge (2.58 Å), 0.23 eV higher. That comparison is only on the relaxation's coarser k-points."]}, "run_times": {"this_property": ["The learned potential PET-OMat, relaxations of a supercell with an antisite pair (72 atoms, 2 defect positions): 20 s on 16 vCPUs (Intel Xeon).", "r²SCAN relaxation in a fixed cell, 3 runs (72 atoms, 16 k-points, 4 steps): 82 s to 5.2 min each on 4 vCPUs, summing to 10 min.", "r²SCAN single point, 6 runs: from 16 s (9 atoms, 128 k-points) to 5.0 min (72 atoms, 16 k-points, spin-polarised) on 4 vCPUs, summing to 15 min.", "r²SCAN single point (72 atoms, 192 k-points): 4.1 min on 16 vCPUs (Intel Xeon 6975P-C).", "Together these used 2.9 vCPU-hours.", "Its runs, timed or not, include those on the perfect crystal."]}}